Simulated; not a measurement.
{"formula": "CrB2", "space_group": "P6/mmm", "property": "thermal expansion", "method": {"name": "the quasi-harmonic approximation to first order (Grüneisen's relation), by finite displacements in r²SCAN", "program": "The DFT code for the forces and stresses, with our own scripts for the phonons and their sums", "known_error": "In our test of r²SCAN on 24 metals, mostly elements, the mean coefficient near 300 K was typically 10% from the measured one, and nine in ten were within 27%, while along an axis r²SCAN and PBEsol differed by up to 7 × 10⁻⁶/K in seven metals, and by 17 in a layered one."}, "notes": ["The phonons are frozen waves at 8 special wavevectors, in supercells of up to 18 atoms, with the crystal pulled and pushed by up to 0.8%.", "The modes and the stiffness are kept as at 0 K, so above 300 K a real crystal's coefficient usually rises further than these do.", "The full quasi-harmonic approximation, which lets the crystal soften as it swells and here, as a simplification, takes each frequency as a straight line in the strain, is no surer than the first order.", "The listed modes are at the volume of 0 K, and their Grüneisen parameters are for pressure from all sides. A single mode's is less sure than a group's, above all at a low frequency.", "In a metal the axes are much less sure than their mean.", "Left out are defects, melting and other changes of phase, and any anharmonicity beyond the modes' shift with strain.", "The spins are held in their order of 0 K at every temperature, so the change of volume as that order is lost, as in Invar, is left out too, as is their heat capacity.", "Heat's excitation of an ion's low-lying d or f levels isn't calculated, so where such levels are unequally filled the axes can be far off.", "In our test of r²SCAN on magnetic metals, the mean coefficient was 1% too high for Fe, 18% too high for Co, 19% too low for Ni (against values from memory), and 2.4 times the measured one for Cr, which is near its Néel point.", "A mean coefficient is over the directions, and at one temperature unless a range is named. The bulk moduli are Reuss's bound. Those at 0 and 300 K are the static lattice's at those temperatures' volumes, so they have only the softening that comes from swelling. The modes are grouped by frequency, and their Grüneisen parameters are weighted by heat capacity. Those, the thermal pressures and any compliances are at the volume of 0 K with zero-point motion, and the mean coefficient is the thermal pressure over three times the modulus there.", "Wavevectors q are in the reciprocal axes of the conventional cell.", "The remaining notes are on the crystal's structure and ground state.", "A non-collinear magnetic order, of which none was calculated, may be lower.", "r²SCAN can give a metal moments that are too large, or that the real one lacks, and can choose the wrong order."], "caution": "The crystal's structure or ground state is in some doubt; see the notes after the results.", "structure": {"cell": {"a": 2.965, "c": 3.082}, "sites": [["Cr", "1a", 0, 0, 0], ["B", "2d", "1/3", "2/3", 0.5]], "relaxed_in": "r²SCAN", "starting_structure": "a measured one from the Crystallography Open Database"}, "values": {"mean_linear_expansion_at_300_K_1e-6_per_K": 6.7, "expansion_by_axis_at_300_K_1e-6_per_K": {"a": 4.7, "b": 4.7, "c": 10.7}, "thermal_pressure_by_axis_at_300_K_MPa_per_K": {"a": 4.0, "b": 4.0, "c": 4.8}, "compliances_at_0_K_per_TPa": {"S11 + S12": 1.48, "S13": -0.24, "S33": 2.65}, "mean_linear_expansion_by_temperature_1e-6_per_K": {"100 K": 2.0, "200 K": 4.9, "300 K": 6.7, "400 K": 7.9, "500 K": 8.6, "700 K": 9.4, "1000 K": 9.8, "1300 K": 10.0}, "mean_linear_expansion_from_300_to_1000_K_1e-6_per_K": 8.9, "fully_quasi_harmonic_expansion_at_300_K_1e-6_per_K": 6.9, "mean_gruneisen_parameter_at_300_K": 1.3, "mean_frequency_by_third_of_the_modes_cm-1": {"lowest": 229, "middle": 486, "highest": 816}, "gruneisen_parameter_by_third_of_the_modes": {"lowest": 1.5, "middle": 1.1, "highest": 1.1}, "part_of_mean_expansion_by_third_of_the_modes_1e-6_per_K": {"lowest": 3.8, "middle": 2.0, "highest": 1.0}, "thermal_pressure_at_300_K_MPa_per_K": 4.3, "zero_point_swelling_percent_of_volume": 1.07, "volume_at_300_K_Å3_per_atom": 7.93, "density_at_300_K_g_per_cm3": 5.14, "static_bulk_modulus_GPa": 223, "bulk_modulus_at_0_K_GPa": 214, "bulk_modulus_at_300_K_GPa": 212, "heat_capacity_at_constant_pressure_at_300_K_J_per_K_mol_atoms": 16.0, "specific_heat_at_300_K_J_per_g_K": 0.652, "electrons_part_of_heat_capacity_J_per_K_mol_atoms": 0.2, "calculated_wavevectors": [{"at": "q = (1/6, 1/6, 0)", "percent_of_zone": 7.4, "modes_as_cm-1_and_gruneisen_parameter": [[161, 2.0], [199, 1.58], [255, 1.51], [436, 1.52], [476, 1.0], [503, 0.78], [604, 1.17], [898, 1.15], [917, 1.36]]}, {"at": "q = (1/6, 1/6, 1/3)", "percent_of_zone": 14.8, "modes_as_cm-1_and_gruneisen_parameter": [[216, 1.7], [228, 0.98], [277, 1.79], [459, 1.06], [481, 1.67], [526, 0.75], [599, 1.08], [891, 1.22], [922, 1.25]]}, {"at": "q = (1/3, 1/6, 0)", "percent_of_zone": 14.8, "modes_as_cm-1_and_gruneisen_parameter": [[200, 2.21], [229, 1.65], [255, 1.45], [453, 1.32], [486, 0.81], [530, 0.71], [730, 1.02], [853, 1.12], [930, 1.35]]}, {"at": "q = (1/3, 1/6, 1/3)", "percent_of_zone": 29.6, "modes_as_cm-1_and_gruneisen_parameter": [[216, 1.06], [252, 1.27], [286, 1.76], [494, 1.32], [511, 0.89], [527, 0.68], [723, 0.97], [847, 1.14], [917, 1.33]]}, {"at": "q = (1/6, 0, 0)", "percent_of_zone": 7.4, "modes_as_cm-1_and_gruneisen_parameter": [[106, 2.0], [137, 1.0], [193, 1.41], [434, 1.4], [435, 1.87], [470, 1.46], [514, 0.67], [888, 1.39], [919, 1.15]]}, {"at": "q = (1/6, 0, 1/3)", "percent_of_zone": 14.8, "modes_as_cm-1_and_gruneisen_parameter": [[200, 1.6], [204, 1.52], [266, 1.76], [415, 1.43], [471, 1.57], [484, 1.61], [532, 0.52], [885, 1.46], [923, 1.18]]}, {"at": "M", "percent_of_zone": 3.7, "modes_as_cm-1_and_gruneisen_parameter": [[222, 1.83], [226, 1.89], [244, 1.32], [449, 1.32], [487, 0.83], [503, 0.56], [773, 0.72], [870, 1.3], [894, 1.36]]}, {"at": "q = (1/2, 0, 1/3)", "percent_of_zone": 7.4, "modes_as_cm-1_and_gruneisen_parameter": [[220, 0.86], [226, 1.32], [274, 2.02], [476, 1.28], [480, 0.86], [524, 0.73], [766, 0.87], [870, 1.08], [890, 1.48]]}]}, "measured": ["The measured bulk modulus is 240.2 GPa, at 300 K, from the elastic constants, on a single crystal (Okamoto et al., Acta Materialia, 2010).", "The measured linear thermal expansion is 8.81 × 10⁻⁶/K, along c, a mean, the value being 2.9 at room temperature, from 300 to 1,073 K, by push-rod dilatometry, on a single crystal (Okamoto et al., Acta Materialia, 2010). Expansion usually quickens as a crystal warms, so a value that takes in higher temperatures tends to lie above the one at 300 K.", "Measured: bulk modulus 230 GPa (powder, high-pressure X-ray diffraction).", "Measured: bulk modulus 228 GPa.", "Measured: density 5.2 g/cm³ (ceramic, bulk density).", "Measured: density 5.16 g/cm³ (AlB2 type, X-ray).", "Measured: heat capacity 53.6 J/(mol K) (298.15 K).", "Measured: heat capacity 12.809 cal/(mol K) (298 K).", "Measured: heat capacity 17.5 J/(K·mol of atoms).", "Measured: linear thermal expansion coefficient 10.5 10⁻⁶/K (300 to 1300 K).", "Measured: linear thermal expansion coefficient 14 10⁻⁶/K (in the basal plane, 295 K, push-rod dilatometry).", "Measured: linear thermal expansion coefficient 5 10⁻⁶/K (along c, 300 to 600 K).", "Measured: linear thermal expansion coefficient 11 10⁻⁶/K (273 to 1473 K).", "Measured: linear thermal expansion coefficient 10.5 10⁻⁶/K (hexagonal).", "Measured: linear thermal expansion coefficient 9.66 10⁻⁶/K (in the basal plane, 300 to 1073 K, push-rod dilatometry).", "Measured: volume 7.82 Å³/atom (diffraction)."], "ground_state": {"method": "r²SCAN", "program": "dft", "energy_above_hull_meV_per_atom": 0, "magnetic_order": "antiferromagnetic"}, "notes_on_the_results": {"notes": ["As a check, a set that samples the zone more coarsely (6 special wavevectors, in supercells of up to 24 atoms) gives a mean coefficient of 6.8 × 10⁻⁶/K and a mean Grüneisen parameter of 1.31. Along an axis the two sets' coefficients differ by up to 0.1 × 10⁻⁶/K. Both sets were chosen by the learned potential PET-OMat, which gives 9.7 × 10⁻⁶/K for the mean coefficient, on a structure that the potential relaxed and DFT didn't.", "In the coarser set of wavevectors, the Grüneisen parameters of the groups of modes differ by up to 0.09, and their mean frequencies by up to 2%.", "No mode at these wavevectors has a negative Grüneisen parameter.", "In DFT the crystal has no imaginary mode at the wavevectors that were calculated for these numbers, near the volume that zero-point motion gives it. The electrons are smeared by 0.25 eV, which can hide an instability that comes from states near the Fermi level. The crystal is stable throughout the zone in the learned potential PET-OMat, on a structure that the potential relaxed and DFT didn't.", "A separate calculation of its harmonic spectrum, by frozen waves, found no imaginary mode at its own wavevectors.", "The remaining notes are on the crystal's structure and ground state.", "In its magnetic order, a distortion strains the crystal by up to 0.5%, which is averaged out in the structure that is given."]}, "run_times": {"this_property": ["The learned potential PET-OMat, relaxation, and quasi-harmonic phonons in supercells (3-atom unit cell): 47 s on 4 vCPUs (AMD EPYC).", "r²SCAN single point, 150 runs (spin-polarised): from 8 s (6 atoms, 2,912 k-points) to 32 s (18 atoms, 192 k-points) on 16 vCPUs (AMD EPYC), summing to 50 min.", "r²SCAN single point, 8 runs (6 atoms, 560 k-points, spin-polarised): 18 to 24 s each on 4 vCPUs (AMD EPYC), summing to 2.8 min.", "Together these used 13 vCPU-hours."]}}